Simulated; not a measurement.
{"series": "on α-cristobalite SiO₂(101) with 4.9 single silanols per nm²: first HfL₄ binds at O–H and loses L as HL; and in this step the grafted group's L loses an alkene", "what_changes": "the ligand L", "about": "These values are gathered from the members' own records, and the series may have further members that aren't given here. A pair of members is compared in the methods that have both. The methods disagree on it if two put it in opposite orders, each by more than any stated margin, and it's otherwise too close to tell if one is within that margin. Signs are counted likewise. A percentage is null where the mean size is within the margin. Agreement between methods doesn't show that they're right.", "quantities": [{"quantity": "the barrier from the lowest earlier minimum on the surface to the saddle, in eV", "methods_and_checks": ["Plane-wave PAW DFT on slabs in the DFT code, with no zero-point terms. A learned potential proposed the structures, r²SCAN+rVV10 converged them, and any other method is a single point on those. This sort of step hasn't been checked against measurements. Where 17 of our saddles' energies from the gas were set against experiments, mostly for small molecules on silicon and metals, r²SCAN+rVV10 was off by 0.38 eV on average (70% of their mean size), and too low in 16. On the same structures the error was 0.30 eV (55%) in rev-vdW-DF2, 0.28 eV (51%) in RPBE. RPBE has no dispersion term, so can put a state that dispersion binds, as it does a large adsorbed molecule, far too high. The methods' agreement is therefore also counted without it."], "members": [{"member": "NEt₂", "note": "Its own record lists a doubt.", "r²SCAN+rVV10": 2.61, "HSE06-D3(BJ)": 2.72, "rev-vdW-DF2": 2.43, "RPBE": 2.36, "ωB97M-V": 2.93}, {"member": "OEt", "note": "Its own record lists a doubt.", "r²SCAN+rVV10": 2.2, "HSE06-D3(BJ)": 2.37, "rev-vdW-DF2": 2.05, "RPBE": 2.04, "ωB97M-V": 2.49}], "agreement": {"margin": 0.03, "all methods but RPBE": {"on_each_member's_sign": {"agree": 2, "disagree": 0}, "on_each_pair's_order": {"agree": 1, "disagree": 0}}, "all methods": {"on_each_member's_sign": {"agree": 2, "disagree": 0}, "on_each_pair's_order": {"agree": 1, "disagree": 0}}, "HSE06-D3(BJ) against r²SCAN+rVV10": {"on_each_member's_sign": {"agree": 2, "disagree": 0}, "on_each_pair's_order": {"agree": 1, "disagree": 0}, "mean_difference": 0.14, "mean_absolute_difference_as_percent_of_the_mean_size": 5.8, "mean_absolute_difference_in_changes_between_members_as_percent_of_their_mean_size": 14.6}, "rev-vdW-DF2 against r²SCAN+rVV10": {"on_each_member's_sign": {"agree": 2, "disagree": 0}, "on_each_pair's_order": {"agree": 1, "disagree": 0}, "mean_difference": -0.165, "mean_absolute_difference_as_percent_of_the_mean_size": 6.9, "mean_absolute_difference_in_changes_between_members_as_percent_of_their_mean_size": 7.3}, "ωB97M-V against r²SCAN+rVV10": {"on_each_member's_sign": {"agree": 2, "disagree": 0}, "on_each_pair's_order": {"agree": 1, "disagree": 0}, "mean_difference": 0.305, "mean_absolute_difference_as_percent_of_the_mean_size": 12.7, "mean_absolute_difference_in_changes_between_members_as_percent_of_their_mean_size": 7.3}, "RPBE against r²SCAN+rVV10": {"on_each_member's_sign": {"agree": 2, "disagree": 0}, "on_each_pair's_order": {"agree": 1, "disagree": 0}, "mean_difference": -0.205, "mean_absolute_difference_as_percent_of_the_mean_size": 8.5, "mean_absolute_difference_in_changes_between_members_as_percent_of_their_mean_size": 22.0}}}, {"quantity": "the largest rise on the whole way from the reactants to the products, any desorption included, in eV", "methods_and_checks": ["Plane-wave PAW DFT on slabs in the DFT code, with no zero-point terms. A learned potential proposed the structures, r²SCAN+rVV10 converged them, and any other method is a single point on those. This sort of step hasn't been checked against measurements. Where 17 of our saddles' energies from the gas were set against experiments, mostly for small molecules on silicon and metals, r²SCAN+rVV10 was off by 0.38 eV on average (70% of their mean size), and too low in 16. On the same structures the error was 0.30 eV (55%) in rev-vdW-DF2, 0.28 eV (51%) in RPBE. RPBE has no dispersion term, so can put a state that dispersion binds, as it does a large adsorbed molecule, far too high. The methods' agreement is therefore also counted without it."], "members": [{"member": "NEt₂", "note": "Its own record lists a doubt.", "r²SCAN+rVV10": 2.61, "HSE06-D3(BJ)": 2.72, "rev-vdW-DF2": 2.43, "RPBE": 2.36, "ωB97M-V": 2.93}, {"member": "OEt", "note": "Its own record lists a doubt.", "r²SCAN+rVV10": 2.2, "HSE06-D3(BJ)": 2.37, "rev-vdW-DF2": 2.05, "RPBE": 2.04, "ωB97M-V": 2.49}], "agreement": {"margin": 0.03, "all methods but RPBE": {"on_each_member's_sign": {"agree": 2, "disagree": 0}, "on_each_pair's_order": {"agree": 1, "disagree": 0}}, "all methods": {"on_each_member's_sign": {"agree": 2, "disagree": 0}, "on_each_pair's_order": {"agree": 1, "disagree": 0}}, "HSE06-D3(BJ) against r²SCAN+rVV10": {"on_each_member's_sign": {"agree": 2, "disagree": 0}, "on_each_pair's_order": {"agree": 1, "disagree": 0}, "mean_difference": 0.14, "mean_absolute_difference_as_percent_of_the_mean_size": 5.8, "mean_absolute_difference_in_changes_between_members_as_percent_of_their_mean_size": 14.6}, "rev-vdW-DF2 against r²SCAN+rVV10": {"on_each_member's_sign": {"agree": 2, "disagree": 0}, "on_each_pair's_order": {"agree": 1, "disagree": 0}, "mean_difference": -0.165, "mean_absolute_difference_as_percent_of_the_mean_size": 6.9, "mean_absolute_difference_in_changes_between_members_as_percent_of_their_mean_size": 7.3}, "ωB97M-V against r²SCAN+rVV10": {"on_each_member's_sign": {"agree": 2, "disagree": 0}, "on_each_pair's_order": {"agree": 1, "disagree": 0}, "mean_difference": 0.305, "mean_absolute_difference_as_percent_of_the_mean_size": 12.7, "mean_absolute_difference_in_changes_between_members_as_percent_of_their_mean_size": 7.3}, "RPBE against r²SCAN+rVV10": {"on_each_member's_sign": {"agree": 2, "disagree": 0}, "on_each_pair's_order": {"agree": 1, "disagree": 0}, "mean_difference": -0.205, "mean_absolute_difference_as_percent_of_the_mean_size": 8.5, "mean_absolute_difference_in_changes_between_members_as_percent_of_their_mean_size": 22.0}}}, {"quantity": "the reaction energy, in eV", "methods_and_checks": ["Plane-wave PAW DFT on slabs in the DFT code, with no zero-point terms. A learned potential proposed the structures, r²SCAN+rVV10 converged them, and any other method is a single point on those. This sort of step hasn't been checked against measurements. Where 17 of our saddles' energies from the gas were set against experiments, mostly for small molecules on silicon and metals, r²SCAN+rVV10 was off by 0.38 eV on average (70% of their mean size), and too low in 16. On the same structures the error was 0.30 eV (55%) in rev-vdW-DF2, 0.28 eV (51%) in RPBE. RPBE has no dispersion term, so can put a state that dispersion binds, as it does a large adsorbed molecule, far too high. The methods' agreement is therefore also counted without it."], "members": [{"member": "NEt₂", "note": "Its own record lists a doubt.", "r²SCAN+rVV10": 0.86, "HSE06-D3(BJ)": 0.87, "rev-vdW-DF2": 0.77, "RPBE": 0.04, "ωB97M-V": 0.83}, {"member": "OEt", "note": "Its own record lists a doubt.", "r²SCAN+rVV10": 0.87, "HSE06-D3(BJ)": 0.91, "rev-vdW-DF2": 0.8, "RPBE": 0.3, "ωB97M-V": 0.8}], "agreement": {"margin": 0.03, "all methods but RPBE": {"on_each_member's_sign": {"agree": 2, "disagree": 0}, "on_each_pair's_order": {"agree": 0, "disagree": 0, "too_close_to_tell": 1}}, "all methods": {"on_each_member's_sign": {"agree": 2, "disagree": 0}, "on_each_pair's_order": {"agree": 0, "disagree": 0, "too_close_to_tell": 1}}, "HSE06-D3(BJ) against r²SCAN+rVV10": {"on_each_member's_sign": {"agree": 2, "disagree": 0}, "on_each_pair's_order": {"agree": 0, "disagree": 0, "too_close_to_tell": 1}, "mean_difference": 0.025, "mean_absolute_difference_as_percent_of_the_mean_size": 2.9, "mean_absolute_difference_in_changes_between_members_as_percent_of_their_mean_size": null}, "rev-vdW-DF2 against r²SCAN+rVV10": {"on_each_member's_sign": {"agree": 2, "disagree": 0}, "on_each_pair's_order": {"agree": 0, "disagree": 0, "too_close_to_tell": 1}, "mean_difference": -0.08, "mean_absolute_difference_as_percent_of_the_mean_size": 9.2, "mean_absolute_difference_in_changes_between_members_as_percent_of_their_mean_size": null}, "ωB97M-V against r²SCAN+rVV10": {"on_each_member's_sign": {"agree": 2, "disagree": 0}, "on_each_pair's_order": {"agree": 0, "disagree": 0, "too_close_to_tell": 1}, "mean_difference": -0.05, "mean_absolute_difference_as_percent_of_the_mean_size": 5.8, "mean_absolute_difference_in_changes_between_members_as_percent_of_their_mean_size": null}, "RPBE against r²SCAN+rVV10": {"on_each_member's_sign": {"agree": 2, "disagree": 0}, "on_each_pair's_order": {"agree": 0, "disagree": 0, "too_close_to_tell": 1}, "mean_difference": -0.695, "mean_absolute_difference_as_percent_of_the_mean_size": 80.3, "mean_absolute_difference_in_changes_between_members_as_percent_of_their_mean_size": null}}}]}